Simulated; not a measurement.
{"material": "amorphous SiO₂/largely crystalline HfO₂ with an oxide layer of 75% Sn and 25% La", "family": "dipole layers between amorphous silica and largely crystalline hafnia", "design": {"dopant": "Sn", "codopant": "La", "share": 25}, "added_cations_1e14_per_cm2": {"La": 1.81, "Sn": 5.44}, "method": "Learned potentials made this structure. NEP89 quenched the two films, and PET-MAD relaxed them, and then, with every mass set to 25 u, melted the middle of the stack at 5000 K, held it at 3200 K for 4.5 ps, cooled it to 1400 K in 9 ps and then to 100 K, and relaxed it. r²SCAN at 500 eV (PAW, Γ point, dipole correction) then relaxed it for up to 12 steps, towards 0.12 eV/Å. Atoms tagged 0 stayed where the potentials put them, and those tagged 2 moved as one body. The undoped stacks' and crystalline oxides' values were calculated beforehand in the DFT code, with the same PAW files. A threshold shift is the vacuum step of a blank, which is the same stack with a layer of HfO₂, less this stack's.", "check_against_measurements": "This method missed its check: for six elements, differences between mean shifts were 0.32 V off, where 0.25 was allowed and predicting no change gives 0.44. That supports a large change's direction, and not its size. The other quantities are unchecked. No measured shift was compared for Sn.", "limits": "There is no silicon channel, gate metal or fixed charge, and the layer was put at the interface by hand. The potentials have no explicit long-range electrostatics. PET-MAD's energies favour large dipoles more than r²SCAN's do, so it probably exaggerates differences between layers. The slab's free faces can set its gap. The melt's height is fixed by an assumed volume for each oxide, which the added thickness mostly repeats.", "note": "This is one small glass. Its step scatters from glass to glass by 0.6 to 1.2 V, depending on the layer, so only the mean of many is a prediction. A state's shares are as the DFT code divides it among the atoms, and another division would give other shares.", "zero_of_the_shifts": "The blank only adds HfO₂ to HfO₂, which should shift nothing, yet its vacuum step lies 0.26 ± 0.05 V from that of the stack with no layer, for an unknown cause. So the zero of these shifts is unsure by about that much, and those from the blank were mostly more negative than the measured ones. This layer's mean shift is negative from the blank and positive from the stack with no layer, so the calculation doesn't show which way it moves a threshold.", "threshold_shift_of_all_cells_V": {"mean": -0.218, "standard_error": 0.074, "cells": 124, "mean_from_the_stack_with_no_layer": 0.048}, "r2SCAN": {"vacuum_step_hafnia_less_silica_eV": -1.985, "slab_gap_eV": 2.708, "highest_filled_state_shares": {"Si": 0.02, "O": 0.96, "Hf": 0.0, "Sn": 0.02, "La": 0.0}, "lowest_empty_state_shares": {"Si": 0.04, "O": 0.57, "Hf": 0.03, "Sn": 0.36, "La": 0.0}, "threshold_shift_V": 0.613, "largest_force_left_eV_per_angstrom": 0.077, "dopants": {"La": {"effective_coordination_number": 6.62, "oxygen_bond_angstrom": 2.488, "share_of_its_oxygens_on_Si": 0.31, "share_of_its_oxygens_on_Hf": 0.69}, "Sn": {"effective_coordination_number": 5.06, "oxygen_bond_angstrom": 2.049, "share_of_its_oxygens_on_Si": 0.5, "share_of_its_oxygens_on_Hf": 0.42}}, "Si_O_Si_bridges": 39, "oxygens_on_one_Si": 18, "O_O_bonds": 0}, "structure_from_the_learned_potentials": {"cell_angstrom": [10.5, 10.5, 29.0], "elements": "Si Si Si O Si O Si O O O O Si Si Si Si O O Si O Si Si O O Si O Si O O Si O O Si O Si O Si Si O Si Si Si O O O O O O O O Si O O O O Si O O O O O O O O O O O O O O O O O O Hf Hf O O O O O O O O O Hf O O O O O O O O Hf O O O Hf O Hf O O Hf O Hf Hf Hf O O O Hf O O Hf Hf O O Hf O O Hf Hf O O O Hf Hf O O Hf Hf O Hf O O O O Hf Hf O O Hf O O O Sn O O O Sn O O Sn O O Sn O O La O O Sn La O O O Sn", "tags": "10111100011101110101110110100110100001000111000001010100100100000101011121111211211122212221211122121122112222222211222211212111121121211212122111111111111111111111111", "positions_angstrom": [[3.242, 5.641, 11.079], [4.583, 10.281, 6.018], [5.667, 7.473, 11.021], [0.71, 0.67, 11.042], [6.319, 6.673, 13.554], [8.304, 3.968, 9.986], [7.96, 3.932, 8.404], [3.571, 0.845, 5.26], [2.392, 4.998, 7.522], [2.063, 5.049, 16.127], [5.998, 7.016, 9.536], [6.601, 3.844, 13.037], [2.43, 1.911, 5.777], [1.786, 10.11, 10.464], [1.821, 3.778, 15.115], [2.569, 9.32, 11.605], [4.439, 0.126, 7.621], [0.623, 5.466, 12.676], [9.932, 1.533, 7.276], [9.019, 3.772, 11.423], [9.59, 0.774, 11.119], [4.562, 6.438, 11.601], [4.771, 2.489, 8.798], [2.83, 9.717, 15.904], [3.3, 3.278, 14.64], [3.667, 1.329, 8.422], [3.135, 6.283, 9.601], [2.744, 3.464, 5.349], [8.448, 7.494, 6.575], [8.752, 8.957, 14.276], [2.963, 0.708, 9.784], [3.612, 7.319, 6.305], [3.329, 4.028, 11.064], [7.721, 10.218, 5.836], [0.664, 5.128, 5.656], [2.115, 6.365, 8.353], [6.062, 6.389, 8.043], [9.248, 2.213, 11.766], [2.249, 4.91, 5.897], [8.604, 1.15, 8.13], [9.87, 1.815, 5.672], [0.943, 4.411, 13.886], [0.927, 9.119, 9.448], [9.369, 7.749, 10.529], [9.361, 3.34, 5.335], [0.924, 1.578, 5.208], [7.606, 2.42, 7.945], [9.434, 7.773, 7.852], [8.337, 8.736, 5.534], [10.312, 7.858, 9.238], [4.711, 6.505, 7.183], [6.035, 3.078, 11.746], [7.852, 10.403, 7.449], [8.923, 10.09, 11.941], [9.651, 4.77, 6.078], [9.295, 4.494, 7.651], [0.684, 6.501, 9.052], [6.132, 10.405, 5.491], [3.072, 6.178, 5.249], [8.596, 4.785, 16.306], [4.128, 8.732, 5.719], [7.008, 7.414, 7.268], [8.808, 6.131, 5.744], [6.715, 4.896, 8.033], [2.352, 7.602, 7.314], [3.322, 0.752, 15.769], [8.712, 0.802, 5.093], [1.334, 9.639, 16.562], [2.51, 1.845, 7.404], [8.976, 0.794, 9.623], [5.292, 9.006, 11.317], [10.386, 4.615, 11.499], [8.531, 1.669, 23.834], [2.891, 6.929, 19.717], [0.447, 1.589, 17.587], [4.441, 8.565, 20.161], [7.173, 8.965, 19.514], [8.501, 3.42, 21.879], [1.4, 2.941, 18.684], [4.257, 3.536, 18.314], [0.847, 8.655, 23.907], [4.823, 10.466, 18.458], [5.819, 5.545, 16.484], [1.916, 8.713, 20.022], [4.656, 5.157, 22.364], [8.535, 8.661, 23.843], [8.498, 10.408, 21.887], [6.795, 6.852, 18.373], [5.776, 3.411, 22.067], [3.286, 1.662, 23.846], [8.504, 6.919, 21.878], [4.094, 1.712, 20.192], [0.531, 6.914, 22.078], [2.902, 3.591, 19.814], [9.689, 8.616, 20.16], [9.579, 5.14, 20.016], [3.287, 8.652, 23.834], [7.245, 6.91, 23.46], [9.598, 1.713, 20.318], [9.911, 5.165, 22.365], [4.347, 5.184, 20.268], [6.821, 8.63, 16.54], [7.24, 3.415, 23.46], [3.252, 6.891, 21.886], [8.498, 10.461, 19.773], [3.264, 10.291, 19.825], [9.911, 8.66, 22.376], [3.246, 10.414, 21.889], [3.247, 3.402, 21.88], [3.285, 5.148, 23.84], [9.912, 1.663, 22.372], [0.845, 1.663, 23.902], [0.842, 5.163, 23.898], [7.243, 10.412, 23.468], [5.456, 1.872, 18.484], [3.861, 8.767, 16.781], [0.524, 3.413, 22.081], [1.996, 10.409, 23.477], [6.096, 8.658, 23.891], [0.525, 10.41, 22.094], [8.364, 3.35, 19.714], [5.623, 5.152, 18.612], [6.09, 5.162, 23.889], [9.261, 7.087, 17.84], [8.532, 5.169, 23.83], [8.34, 6.911, 19.721], [4.643, 1.793, 14.736], [6.56, 2.915, 14.379], [6.861, 3.472, 18.135], [1.995, 6.905, 23.47], [0.641, 8.926, 18.417], [1.554, 7.158, 18.078], [4.655, 1.662, 22.369], [5.648, 10.459, 14.234], [6.093, 1.668, 23.893], [8.294, 1.126, 15.845], [7.095, 1.493, 19.627], [4.663, 8.656, 22.367], [7.646, 2.968, 16.276], [5.771, 10.412, 22.083], [1.696, 0.336, 18.75], [1.995, 3.409, 23.468], [5.777, 6.907, 22.069], [1.823, 5.249, 19.825], [10.233, 6.733, 13.144], [9.05, 8.171, 12.46], [9.673, 10.429, 18.141], [4.135, 1.19, 12.577], [7.12, 5.087, 20.015], [7.39, 10.012, 15.138], [2.892, 9.041, 14.405], [9.304, 2.813, 17.891], [7.667, 6.584, 16.45], [6.981, 7.189, 12.08], [0.95, 2.66, 15.948], [5.564, 8.576, 18.259], [5.743, 5.155, 13.47], [4.293, 6.782, 18.235], [3.807, 6.605, 15.777], [5.757, 1.872, 16.49], [5.115, 7.667, 13.954], [4.396, 2.409, 10.93], [0.326, 5.119, 17.783], [7.605, 6.702, 14.488], [2.038, 6.022, 12.088], [8.085, 4.335, 12.635], [4.148, 9.518, 12.89]]}, "structure_after_r2SCAN": {"cell_angstrom": [10.5, 10.5, 29.0], "elements": "Si Si Si O Si O Si O O O O Si Si Si Si O O Si O Si Si O O Si O Si O O Si O O Si O Si O Si Si O Si Si Si O O O O O O O O Si O O O O Si O O O O O O O O O O O O O O O O O O Hf Hf O O O O O O O O O Hf O O O O O O O O Hf O O O Hf O Hf O O Hf O Hf Hf Hf O O O Hf O O Hf Hf O O Hf O O Hf Hf O O O Hf Hf O O Hf Hf O Hf O O O O Hf Hf O O Hf O O O Sn O O O Sn O O Sn O O Sn O O La O O Sn La O O O Sn", "tags": "10111100011101110101110110100110100001000111000001010100100100000101011121111211211122212221211122121122112222222211222211212111121121211212122111111111111111111111111", "positions_angstrom": [[3.296, 5.803, 11.069], [4.583, 10.281, 6.018], [5.674, 7.704, 10.897], [0.706, 0.59, 11.075], [6.258, 6.79, 13.357], [8.299, 3.99, 9.97], [7.96, 3.932, 8.404], [3.571, 0.845, 5.26], [2.392, 4.998, 7.522], [1.983, 5.091, 15.919], [6.003, 7.052, 9.5], [6.617, 3.956, 12.85], [2.43, 1.911, 5.777], [1.793, 10.111, 10.393], [1.757, 3.837, 14.887], [2.629, 9.279, 11.465], [4.439, 0.126, 7.621], [0.612, 5.616, 12.544], [9.932, 1.533, 7.276], [9.089, 3.855, 11.362], [9.606, 0.829, 11.122], [4.51, 6.778, 11.549], [4.771, 2.489, 8.798], [2.67, 9.902, 15.678], [3.241, 3.38, 14.404], [3.667, 1.329, 8.422], [3.176, 6.313, 9.554], [2.744, 3.464, 5.349], [8.448, 7.494, 6.575], [8.718, 8.996, 14.296], [2.92, 0.739, 9.751], [3.612, 7.319, 6.305], [3.493, 4.203, 11.131], [7.721, 10.218, 5.836], [0.664, 5.128, 5.656], [2.115, 6.365, 8.353], [6.062, 6.389, 8.043], [9.417, 2.321, 11.711], [2.249, 4.91, 5.897], [8.604, 1.15, 8.13], [9.87, 1.815, 5.672], [0.867, 4.492, 13.69], [0.948, 9.162, 9.339], [9.398, 7.909, 10.514], [9.361, 3.34, 5.335], [0.924, 1.578, 5.208], [7.606, 2.42, 7.945], [9.434, 7.773, 7.852], [8.337, 8.736, 5.534], [10.333, 7.908, 9.211], [4.711, 6.505, 7.183], [6.136, 3.077, 11.596], [7.852, 10.403, 7.449], [8.848, 10.233, 12.006], [9.651, 4.77, 6.078], [9.295, 4.494, 7.651], [0.7, 6.536, 9.081], [6.132, 10.405, 5.491], [3.072, 6.178, 5.249], [8.44, 4.98, 16.15], [4.128, 8.732, 5.719], [7.008, 7.414, 7.268], [8.808, 6.131, 5.744], [6.715, 4.896, 8.033], [2.352, 7.602, 7.314], [3.264, 0.897, 15.571], [8.712, 0.802, 5.093], [1.132, 9.885, 16.248], [2.51, 1.845, 7.404], [8.986, 0.815, 9.629], [5.357, 9.253, 11.143], [10.384, 4.808, 11.338], [8.249, 1.796, 23.497], [2.659, 7.039, 19.359], [0.241, 1.64, 17.235], [4.179, 8.684, 19.84], [6.928, 9.094, 19.249], [8.219, 3.546, 21.542], [1.214, 3.024, 18.322], [4.08, 3.658, 17.97], [0.564, 8.782, 23.57], [4.631, 10.604, 18.204], [5.655, 5.751, 16.165], [1.658, 8.797, 19.648], [4.373, 5.284, 22.026], [8.252, 8.788, 23.506], [8.216, 10.535, 21.55], [6.614, 6.996, 18.083], [5.493, 3.537, 21.73], [3.003, 1.788, 23.509], [8.222, 7.046, 21.541], [3.822, 1.839, 19.857], [0.249, 7.04, 21.741], [2.688, 3.696, 19.449], [9.452, 8.757, 19.858], [9.354, 5.274, 19.69], [3.004, 8.779, 23.497], [6.963, 7.037, 23.123], [9.363, 1.833, 19.983], [9.629, 5.292, 22.028], [4.11, 5.308, 19.926], [6.67, 8.838, 16.32], [6.957, 3.541, 23.123], [2.97, 7.017, 21.549], [8.269, 10.582, 19.447], [2.997, 10.405, 19.489], [9.629, 8.787, 22.04], [2.963, 10.541, 21.552], [2.964, 3.528, 21.543], [3.002, 5.275, 23.503], [9.63, 1.789, 22.035], [0.562, 1.79, 23.565], [0.56, 5.29, 23.561], [6.96, 10.539, 23.131], [5.262, 1.992, 18.188], [3.6, 8.931, 16.633], [0.241, 3.539, 21.744], [1.714, 10.535, 23.14], [5.814, 8.785, 23.554], [0.242, 10.537, 21.757], [8.154, 3.488, 19.4], [5.428, 5.282, 18.293], [5.808, 5.288, 23.552], [9.12, 7.334, 17.569], [8.25, 5.296, 23.493], [8.135, 7.048, 19.422], [4.587, 1.911, 14.516], [6.453, 3.1, 14.224], [6.671, 3.617, 17.844], [1.712, 7.031, 23.133], [0.369, 8.982, 18.051], [1.386, 7.278, 17.661], [4.372, 1.789, 22.032], [5.644, 10.6, 14.004], [5.81, 1.794, 23.556], [8.338, 1.326, 15.53], [6.882, 1.629, 19.322], [4.38, 8.783, 22.03], [7.572, 3.118, 16.056], [5.488, 10.538, 21.746], [1.404, 0.441, 18.477], [1.713, 3.535, 23.131], [5.495, 7.034, 21.732], [1.598, 5.36, 19.449], [10.271, 6.89, 13.072], [9.016, 8.289, 12.438], [9.408, 10.514, 17.789], [4.066, 1.308, 12.449], [6.887, 5.229, 19.716], [7.366, 10.204, 14.967], [2.838, 9.177, 14.214], [9.133, 2.938, 17.59], [7.514, 6.792, 16.199], [6.969, 7.401, 11.951], [0.841, 2.71, 15.635], [5.349, 8.72, 17.979], [5.727, 5.278, 13.129], [4.12, 6.91, 17.93], [3.584, 6.784, 15.521], [5.763, 1.866, 16.251], [5.102, 7.812, 13.831], [4.43, 2.523, 10.857], [0.142, 5.211, 17.449], [7.576, 6.758, 14.25], [2.066, 6.16, 12.053], [8.142, 4.388, 12.576], [4.167, 9.617, 12.735]]}, "run_times": ["melt and quench of 2 cells with the learned potential PET-MAD, 64 runs (167 atoms): 2,199 to 6,487 s each on 4 vCPUs (AMD EPYC, Intel Xeon).", "r²SCAN relaxation, 127 runs (167 atoms): 126 to 1,233 s each on 16 vCPUs (AMD EPYC, Intel Xeon).", "HSE06 single point, 4 runs (167 atoms): 661 to 1,401 s each on 16 vCPUs (AMD EPYC, Intel Xeon)."]}